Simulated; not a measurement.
{"formula": "EuRuRhGe2", "space_group": "I-4m2", "property": "Bader charges", "method": {"name": "r²SCAN, with Bader's analysis of the density", "program": "our DFT code", "known_error": "In our tests on over 100 crystals, our DFT code's and VASP's mean charges of an element differed by 0.01 e in the median, and by about 0.3 e at most, in perchlorates, where our DFT code's match a calculation with all the electrons."}, "notes": ["A Bader charge is not an oxidation state: in a salt it's usually smaller, and in an alloy it also counts how the atoms share the space.", "Our own script averages the atoms' charges, and gives any maximum of the density on a bond between two like atoms of a non-metal or metalloid to those atoms.", "Electrons between the atoms, as in an electride, count as an atom's unless the density has a maximum there.", "The remaining notes are on the crystal's structure and ground state.", "r²SCAN puts Eu's filled 4f levels too high, which narrows the gap of a compound of divalent Eu or closes it, and its volume can be 5% too small. It also binds trivalent Eu too weakly, by about 0.6 eV for each Eu atom beyond its usual error, in our test against measurement.", "r²SCAN can choose the wrong magnetic order in a metal."], "caution": "The crystal's structure or ground state is in some doubt; see the notes after the results.", "structure": {"cell": {"a": 4.223, "c": 10.327}, "sites": [["Eu", "2a", 0, 0, 0], ["Ru", "2c", 0, 0.5, 0.25], ["Rh", "2d", 0, 0.5, 0.75], ["Ge", "4e", 0, 0, 0.3673]], "relaxed_in": "r²SCAN", "starting_structure": "a calculated one from the Open Quantum Materials Database"}, "values": {"mean_charges_e": {"Eu": 1.42, "Ru": -0.51, "Rh": -0.67, "Ge": -0.12}, "mean_basin_volumes_Å3": {"Eu": 18.9, "Ru": 19.1, "Rh": 19.1, "Ge": 17.6}}, "ground_state": {"method": "r²SCAN", "program": "our DFT code", "energy_above_hull_meV_per_atom": 0, "magnetic_order": "ferromagnetic", "kind_of_order_is_decided_in_this_method": false}, "notes_on_the_results": {"notes": ["The remaining notes are on the crystal's structure and ground state.", "The magnetic order is undecided, since the lowest states are too close to rank with confidence."]}, "run_times": {"this_property": ["Our DFT code, r²SCAN single point with Bader charges (5 atoms, 12×12×12 k-mesh, spin-polarised): 60 s on 4 vCPUs (AMD EPYC)."]}}